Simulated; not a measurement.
{"material": "amorphous SiO₂/largely crystalline HfO₂ with an oxide layer of 50% Ca and 50% Sm", "family": "dipole layers between amorphous silica and largely crystalline hafnia", "design": {"dopant": "Sm", "codopant": "Ca", "share": 50}, "added_cations_1e14_per_cm2": {"Ca": 3.63, "Sm": 3.63}, "method": "Learned potentials made this structure. NEP89 quenched the two films, and PET-MAD relaxed them, and then, with every mass set to 25 u, melted the middle of the stack at 5000 K, held it at 3200 K for 4.5 ps, cooled it to 1400 K in 9 ps and then to 100 K, and relaxed it. r²SCAN in our DFT code at 500 eV (PAW, Γ point, dipole correction) then relaxed it for up to 12 steps, towards 0.12 eV/Å. Atoms tagged 0 stayed where the potentials put them, and those tagged 2 moved as one body. The undoped stacks' and crystalline oxides' values were calculated beforehand in our DFT code, with the same PAW files. A threshold shift is the vacuum step of a blank, which is the same stack with a layer of HfO₂, less this stack's. The learned potential is poor for open 4f shells, so it melted Y in place of Sm, and only the DFT relaxation tells the two apart. There Sm is trivalent, with its 4f electrons held in the core, so their levels are left out of the gap.", "check_against_measurements": "This method missed its check: for six elements, differences between mean shifts were 0.32 V off, where 0.25 was allowed and predicting no change gives 0.44. That supports a large change's direction, and not its size. The other quantities are unchecked. No measured shift was compared for Ca. No measured shift was compared for Sm.", "limits": "There is no silicon channel, gate metal or fixed charge, and the layer was put at the interface by hand. The potentials have no explicit long-range electrostatics. PET-MAD's energies favour large dipoles more than r²SCAN's do, so it probably exaggerates differences between layers. The slab's free faces can set its gap. The melt's height is fixed by an assumed volume for each oxide, which the added thickness mostly repeats.", "note": "This is one small glass. Its step scatters from glass to glass by 0.6 to 1.2 V, depending on the layer, so only the mean of many is a prediction. A state's shares are as our DFT code divides it among the atoms, and another division would give other shares.", "caution": "Some of these results are doubtful; see the notes after them.", "zero_of_the_shifts": "The blank only adds HfO₂ to HfO₂, which should shift nothing, yet its vacuum step lies 0.26 ± 0.05 V from that of the stack with no layer, for an unknown cause. So the zero of these shifts is unsure by about that much, and those from the blank were mostly more negative than the measured ones.", "threshold_shift_of_all_cells_V": {"mean": -0.645, "standard_error": 0.078, "cells": 128, "mean_from_the_stack_with_no_layer": -0.38}, "r2SCAN": {"vacuum_step_hafnia_less_silica_eV": 0.387, "slab_gap_eV": 3.372, "highest_filled_state_shares": {"O": 0.95, "Si": 0.0, "Hf": 0.04, "Sm": 0.0, "Ca": 0.0}, "lowest_empty_state_shares": {"O": 0.61, "Si": 0.12, "Hf": 0.01, "Sm": 0.21, "Ca": 0.05}, "threshold_shift_V": -1.848, "largest_force_left_eV_per_angstrom": 0.08, "dopants": {"Ca": {"effective_coordination_number": 4.1, "oxygen_bond_angstrom": 2.302, "share_of_its_oxygens_on_Si": 0.38, "share_of_its_oxygens_on_Hf": 0.54}, "Sm": {"effective_coordination_number": 5.61, "oxygen_bond_angstrom": 2.348, "share_of_its_oxygens_on_Si": 0.43, "share_of_its_oxygens_on_Hf": 0.52}}, "Si_O_Si_bridges": 44, "oxygens_on_one_Si": 8, "O_O_bonds": 0}, "structure_from_the_learned_potentials": {"cell_angstrom": [10.5, 10.5, 29.0], "elements": "O Si O O O O O O O O O O O Si Si Si O O Si Si O O O O Si Si O Si Si O Si O Si O O O O Si O Si Si O O O Si O O O O O Si O O O O O O O Si O Si O Si O O Si Si Si Si O O O Hf O O Hf Hf O O O O O O O O O O O O Hf O O O Hf O Hf O O O O O O Hf O Hf O O Hf Hf Hf O O Hf O O O Hf Hf O O O O Hf O Hf Hf O Hf O Hf O Hf O O Hf Hf O O O Hf O O O Hf Sm O Sm Ca O Ca O Ca Sm O Sm O O Ca O O O O", "tags": "011001110001000011001101111100011001001110000010100101100001111000110011111211222221112122211112112122211122112122221122112121221122211222111212111111111111111111", "positions_angstrom": [[9.02, 7.674, 6.031], [8.298, 8.007, 12.104], [1.608, 9.438, 9.609], [6.569, 7.898, 8.64], [5.704, 0.952, 7.682], [3.906, 8.013, 13.252], [7.63, 6.58, 12.368], [2.698, 1.592, 9.758], [7.184, 9.766, 6.093], [5.627, 4.313, 5.465], [6.888, 3.154, 7.349], [3.449, 7.923, 10.589], [9.786, 10.264, 5.99], [10.114, 6.482, 6.369], [3.222, 9.884, 6.311], [6.782, 3.162, 5.721], [9.743, 8.194, 12.734], [1.892, 6.434, 13.871], [4.653, 4.762, 6.73], [9.652, 3.538, 6.005], [5.487, 5.778, 10.213], [9.806, 4.817, 10.137], [3.261, 10.345, 7.863], [6.078, 2.616, 9.707], [4.927, 4.74, 11.341], [2.09, 7.848, 9.708], [2.069, 9.537, 12.157], [0.855, 5.075, 13.852], [9.175, 4.836, 8.627], [6.327, 1.685, 5.23], [5.993, 0.391, 6.158], [6.916, 10.116, 10.02], [3.511, 8.903, 11.909], [0.166, 2.249, 5.864], [3.303, 5.57, 6.306], [0.634, 4.862, 12.209], [5.41, 5.811, 7.696], [2.508, 6.942, 6.723], [4.754, 9.887, 11.649], [6.837, 2.598, 11.163], [7.695, 8.878, 9.307], [2.224, 7.022, 8.315], [3.272, 8.268, 6.23], [9.987, 6.098, 7.961], [8.67, 9.215, 6.521], [1.891, 0.118, 5.689], [8.538, 8.157, 10.465], [4.352, 3.371, 7.567], [8.41, 2.797, 11.286], [10.084, 5.055, 5.558], [0.534, 0.724, 6.393], [1.796, 4.118, 9.997], [1.067, 7.062, 6.011], [1.577, 2.192, 11.969], [3.964, 3.453, 11.046], [8.748, 9.251, 8.143], [8.274, 3.358, 5.149], [9.363, 3.619, 7.588], [5.638, 2.512, 8.155], [6.408, 1.27, 11.981], [6.321, 10.223, 11.547], [4.006, 5.559, 12.372], [0.824, 5.219, 10.642], [4.597, 10.316, 5.59], [0.81, 0.624, 8.022], [6.348, 6.304, 8.896], [2.474, 2.837, 10.816], [3.576, 6.453, 13.63], [2.168, 0.381, 8.912], [7.698, 5.417, 8.891], [6.277, 3.982, 11.945], [1.102, 6.801, 10.504], [0.281, 7.641, 18.537], [7.361, 8.951, 20.086], [7.324, 1.017, 20.07], [2.038, 0.819, 23.418], [2.084, 10.4, 19.827], [0.316, 0.917, 19.691], [3.787, 7.217, 23.85], [3.787, 10.024, 23.791], [7.286, 10.026, 23.798], [7.289, 1.968, 23.849], [3.788, 4.775, 23.796], [7.262, 3.702, 20.198], [5.516, 3.729, 18.198], [3.773, 6.191, 19.841], [9.028, 4.822, 21.842], [9.096, 6.52, 18.115], [9.037, 7.543, 22.034], [9.037, 0.821, 23.421], [5.536, 10.07, 21.837], [2.297, 3.679, 18.042], [7.271, 6.209, 19.795], [5.592, 10.339, 19.753], [0.215, 8.904, 20.235], [2.038, 6.069, 23.423], [9.806, 5.168, 14.218], [2.495, 10.376, 14.743], [9.027, 10.07, 21.836], [9.208, 9.044, 18.204], [7.286, 4.777, 23.804], [5.537, 4.821, 21.841], [5.539, 0.82, 23.422], [2.564, 0.971, 17.992], [5.548, 5.174, 19.642], [3.811, 8.968, 20.185], [3.788, 1.965, 23.848], [0.289, 3.406, 22.322], [2.087, 10.005, 16.578], [2.011, 5.022, 19.682], [2.035, 4.817, 21.84], [3.84, 1.012, 20.147], [3.79, 8.655, 22.32], [2.039, 2.291, 22.031], [5.538, 7.542, 22.037], [2.035, 10.066, 21.835], [3.843, 7.784, 18.463], [9.034, 5.078, 19.65], [0.286, 10.025, 23.788], [0.289, 7.217, 23.848], [10.246, 0.122, 13.836], [5.567, 1.243, 18.194], [0.288, 8.654, 22.318], [0.488, 0.992, 16.402], [7.288, 3.411, 22.325], [9.041, 10.345, 19.73], [7.289, 7.219, 23.851], [3.789, 3.406, 22.322], [3.541, 8.492, 16.558], [7.252, 2.43, 18.605], [0.29, 1.966, 23.847], [9.036, 6.072, 23.426], [5.54, 2.293, 22.036], [0.314, 6.21, 19.962], [7.33, 7.767, 18.264], [5.539, 6.07, 23.426], [9.038, 2.294, 22.034], [0.287, 4.776, 23.793], [1.951, 8.962, 18.454], [3.911, 2.394, 18.662], [3.765, 3.69, 20.21], [2.038, 7.54, 22.033], [0.34, 3.71, 20.085], [7.287, 8.66, 22.322], [8.672, 4.759, 12.378], [7.458, 8.507, 16.342], [0.231, 2.382, 18.086], [1.319, 1.716, 14.302], [1.681, 4.004, 14.703], [0.131, 0.301, 11.686], [5.549, 9.001, 18.292], [2.839, 5.145, 16.355], [0.952, 8.772, 13.928], [8.667, 1.067, 17.889], [9.202, 10.05, 16.182], [5.503, 6.56, 17.94], [1.98, 6.421, 18.014], [5.431, 8.056, 15.509], [8.882, 3.683, 18.168], [7.219, 9.236, 12.483], [4.338, 6.076, 14.958], [0.502, 8.719, 16.163]]}, "structure_after_r2SCAN": {"cell_angstrom": [10.5, 10.5, 29.0], "elements": "O Si O O O O O O O O O O O Si Si Si O O Si Si O O O O Si Si O Si Si O Si O Si O O O O Si O Si Si O O O Si O O O O O Si O O O O O O O Si O Si O Si O O Si Si Si Si O O O Hf O O Hf Hf O O O O O O O O O O O O Hf O O O Hf O Hf O O O O O O Hf O Hf O O Hf Hf Hf O O Hf O O O Hf Hf O O O O Hf O Hf Hf O Hf O Hf O Hf O O Hf Hf O O O Hf O O O Hf Sm O Sm Ca O Ca O Ca Sm O Sm O O Ca O O O O", "tags": "011001110001000011001101111100011001001110000010100101100001111000110011111211222221112122211112112122211122112122221122112121221122211222111212111111111111111111", "positions_angstrom": [[9.02, 7.674, 6.031], [8.451, 8.187, 12.127], [1.617, 9.445, 9.592], [6.569, 7.898, 8.64], [5.704, 0.952, 7.682], [3.935, 8.153, 13.193], [7.97, 6.733, 12.604], [2.687, 1.636, 9.727], [7.184, 9.766, 6.093], [5.627, 4.313, 5.465], [6.888, 3.154, 7.349], [3.39, 7.91, 10.611], [9.786, 10.264, 5.99], [10.114, 6.482, 6.369], [3.222, 9.884, 6.311], [6.782, 3.162, 5.721], [9.864, 8.724, 12.63], [2.056, 6.565, 13.933], [4.653, 4.762, 6.73], [9.652, 3.538, 6.005], [5.515, 5.822, 10.239], [9.818, 4.803, 10.146], [3.261, 10.345, 7.863], [6.082, 2.633, 9.704], [4.971, 4.788, 11.382], [2.056, 7.859, 9.703], [2.14, 9.732, 12.145], [1.063, 5.185, 13.904], [9.175, 4.836, 8.627], [6.327, 1.685, 5.23], [5.993, 0.391, 6.158], [6.994, 10.156, 9.993], [3.519, 8.994, 11.85], [0.166, 2.249, 5.864], [3.303, 5.57, 6.306], [0.752, 4.979, 12.249], [5.41, 5.811, 7.696], [2.508, 6.942, 6.723], [4.777, 9.912, 11.453], [6.864, 2.611, 11.154], [7.709, 8.866, 9.314], [2.224, 7.022, 8.315], [3.272, 8.268, 6.23], [9.987, 6.098, 7.961], [8.67, 9.215, 6.521], [1.891, 0.118, 5.689], [8.514, 8.103, 10.467], [4.352, 3.371, 7.567], [8.441, 2.748, 11.294], [10.084, 5.055, 5.558], [0.534, 0.724, 6.393], [1.805, 4.171, 9.976], [1.067, 7.062, 6.011], [1.62, 2.303, 11.978], [3.967, 3.548, 11.052], [8.748, 9.251, 8.143], [8.274, 3.358, 5.149], [9.363, 3.619, 7.588], [5.638, 2.512, 8.155], [6.385, 1.299, 11.971], [6.339, 10.257, 11.496], [4.19, 5.615, 12.512], [0.827, 5.253, 10.647], [4.597, 10.316, 5.59], [0.81, 0.624, 8.022], [6.348, 6.304, 8.896], [2.494, 2.893, 10.789], [3.753, 6.626, 13.688], [2.168, 0.381, 8.912], [7.698, 5.417, 8.891], [6.324, 4.004, 11.933], [1.025, 6.84, 10.466], [0.91, 8.242, 18.765], [8.009, 9.588, 20.341], [7.984, 1.647, 20.303], [2.701, 1.478, 23.64], [2.743, 10.99, 20.02], [0.978, 1.518, 19.864], [4.45, 7.877, 24.072], [4.45, 10.684, 24.013], [7.949, 10.686, 24.02], [7.952, 2.627, 24.071], [4.451, 5.434, 24.018], [7.92, 4.338, 20.421], [6.184, 4.307, 18.426], [4.422, 6.818, 20.052], [9.691, 5.481, 22.064], [9.753, 7.095, 18.348], [9.7, 8.202, 22.257], [9.7, 1.48, 23.643], [6.199, 10.729, 22.059], [2.941, 4.261, 18.226], [7.892, 6.824, 20.002], [6.243, 10.952, 19.984], [0.888, 9.547, 20.439], [2.701, 6.728, 23.645], [10.029, 5.238, 14.341], [2.827, 10.541, 14.774], [9.69, 10.729, 22.059], [9.786, 9.616, 18.465], [7.948, 5.436, 24.026], [6.2, 5.48, 22.064], [6.202, 1.479, 23.644], [3.249, 1.495, 18.116], [6.179, 5.757, 19.861], [4.442, 9.603, 20.393], [4.45, 2.625, 24.07], [0.951, 4.065, 22.545], [2.689, 10.439, 16.721], [2.654, 5.624, 19.905], [2.698, 5.476, 22.062], [4.467, 1.644, 20.347], [4.452, 9.314, 22.542], [2.701, 2.95, 22.253], [6.201, 8.202, 22.259], [2.698, 10.725, 22.057], [4.484, 8.377, 18.691], [9.696, 5.677, 19.878], [0.948, 10.684, 24.01], [0.952, 7.877, 24.07], [10.506, 0.411, 14.109], [6.225, 1.822, 18.416], [0.951, 9.314, 22.541], [1.143, 1.413, 16.52], [7.951, 4.07, 22.548], [9.687, 10.966, 19.968], [7.952, 7.878, 24.073], [4.451, 4.065, 22.544], [4.234, 9.012, 16.738], [7.896, 3.049, 18.843], [0.952, 2.625, 24.07], [9.699, 6.731, 23.648], [6.203, 2.952, 22.259], [0.972, 6.837, 20.204], [7.979, 8.345, 18.547], [6.202, 6.73, 23.648], [9.701, 2.953, 22.256], [0.95, 5.435, 24.016], [2.608, 9.526, 18.637], [4.556, 2.975, 18.846], [4.42, 4.311, 20.398], [2.701, 8.199, 22.255], [0.992, 4.34, 20.291], [7.95, 9.319, 22.545], [8.777, 4.752, 12.534], [8.03, 8.903, 16.566], [0.889, 2.95, 18.198], [1.717, 1.916, 14.346], [1.956, 4.176, 14.756], [0.082, 0.418, 11.91], [6.204, 9.554, 18.576], [2.989, 5.643, 16.482], [1.242, 9.0, 14.147], [9.29, 1.663, 18.087], [9.671, 10.583, 16.388], [6.127, 7.115, 18.092], [2.581, 6.975, 18.219], [6.053, 8.049, 15.899], [9.511, 4.298, 18.382], [7.226, 9.289, 12.448], [4.53, 6.382, 15.041], [1.076, 9.115, 16.467]]}, "notes_on_the_results": {"known_limit": "Where our DFT code holds a lanthanide's 4f shell in the core, it uses pslibrary's PAW files with an added f projector. That projector was set by agreement with VASP, so a repeat in VASP isn't wholly independent. "}, "run_times": ["melt and quench of 2 cells with the learned potential PET-MAD, 64 runs (162 atoms): 2,143 to 5,808 s each on 4 vCPUs (AMD EPYC, Intel Xeon).", "r²SCAN relaxation in our DFT code, 128 runs (162 atoms): 126 to 911 s each on 16 vCPUs (AMD EPYC, Intel Xeon).", "HSE06 single point in our DFT code, 4 runs (162 atoms): 661 to 1,191 s each on 16 vCPUs (AMD EPYC, Intel Xeon)."]}